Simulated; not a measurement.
{"formula": "Ca6MgAg5", "space_group": "P2/m", "property": "Bader charges", "method": {"name": "r²SCAN, with Bader's analysis of the density", "program": "our DFT code", "known_error": "In our tests on over 100 crystals, our DFT code's and VASP's mean charges of an element differed by 0.01 e in the median, and by about 0.3 e at most, in perchlorates, where our DFT code's match a calculation with all the electrons."}, "notes": ["Sites are numbered by element in the order of the structure's list, and are given only where an element's atoms differ by 0.05 e or more.", "A Bader charge is not an oxidation state: in a salt it's usually smaller, and in an alloy it also counts how the atoms share the space.", "Our own script averages the atoms' charges, and gives any maximum of the density on a bond between two like atoms of a non-metal or metalloid to those atoms.", "Electrons between the atoms, as in an electride, count as an atom's unless the density has a maximum there."], "values": {"mean_charges_e": {"Ca": 1.31, "Mg": -0.3, "Ag": -1.51}, "charges_of_unlike_sites_e": {"Ag1": -1.55, "Ag2": -1.63, "Ag3": -1.38}, "mean_basin_volumes_Å3": {"Ca": 15.6, "Mg": 28.3, "Ag": 37.8}}, "structure": {"cell": {"a": 5.24, "b": 7.503, "c": 8.301, "beta": 107.63}, "sites": [["Ca", "2i", 0, 0.2638, 0], ["Ca", "4o", 0.327, 0.2526, 0.6569], ["Mg", "1d", 0.5, 0, 0], ["Ag", "1e", 0.5, 0.5, 0], ["Ag", "2m", 0.1556, 0, 0.3065], ["Ag", "2n", 0.1697, 0.5, 0.3341]], "relaxed_in": "r²SCAN", "starting_structure": "a calculated one from the Alexandria database"}, "ground_state": {"method": "r²SCAN", "program": "our DFT code", "energy_above_hull_meV_per_atom": 52, "magnetic_order": "none"}, "run_times": {"this_property": ["Our DFT code, r²SCAN single point with Bader charges (12 atoms, 300 k-points): 27 s on 16 vCPUs (AMD EPYC)."]}}